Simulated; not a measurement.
{"formula": "Fe4Co", "space_group": "I4/mmm", "property": "orbital make-up of the electronic states", "method": {"name": "r²SCAN, with Löwdin's projections of the states", "program": "our DFT code", "known_error": "In our tests on 61 crystals, our DFT code and VASP agreed within 0.05 eV on a centre and 1 point on a share nine times in ten, but another choice of orbitals often changes a share by 10 to 60% of itself, and typically moves a centre by 0.1 eV, or by 0.3 for an early metal's d and 0.7 for a metal's p."}, "notes": ["Our DFT code projects the states on free atoms' orbitals, made orthogonal by Löwdin's method, and our own script averages over energy, so counts and shares are approximate.", "A shell's centre is the mean energy of the middle 80% of its filled states, over all its element's atoms, and its marks are the means around their 10% and 90% points. Its count includes its share of the bonds, so a formally empty shell has one too.", "Energies are from the Fermi level, and states are counted down to −12 eV. A shell may have gaps between its marks, so its centre is a mean and needn't be a level. Weight in a distant band can pull a mark far out, and the centre too.", "Densities of states are of both spins, and are converged to about 5%, except beside narrow peaks and in dips. Those at the Fermi level are averaged over about 0.1 eV, so beside a steep edge they take in its tail.", "The rest of the states lies in shells that aren't named, such as most elements' outer s, or in no orbital, as between the atoms. Most metals' empty p shells aren't projected on, so their neighbours' counts and shares take in part of that weight.", "The remaining notes are on the crystal's structure and ground state.", "r²SCAN can give a metal moments that are too large, or that the real one lacks, and can choose the wrong order."], "structure": {"cell": {"a": 2.835, "c": 14.357}, "sites": [["Fe", "4e", 0, 0, 0.2003], ["Fe", "4e", 0, 0, 0.4022], ["Co", "2a", 0, 0, 0]], "relaxed_in": "r²SCAN", "starting_structure": "a calculated one from the Alexandria database"}, "values": {"filled_shells": {"Fe 3d": {"electrons_per_atom": 6.8, "centre_eV": -2.52, "lower_mark_eV": -4.6, "upper_mark_eV": -0.8}, "Co 3d": {"electrons_per_atom": 7.8, "centre_eV": -2.58, "lower_mark_eV": -4.7, "upper_mark_eV": -1.1}}, "states_at_the_fermi_level_per_eV_per_atom": 0.41, "mean_states_per_eV_per_atom_in_ranges_from_the_fermi_level": {"−1.5 to 0 eV": 1.25, "−0.3 to 0 eV": 0.51, "0 to 0.3 eV": 0.38, "0 to 1.5 eV": 0.55}, "shares_at_the_fermi_level_percent": {"Fe 3d": 76, "Co 3d": 7, "the rest": 17}, "states_at_the_fermi_level_per_eV_per_atom_of_its_element": {"Fe 3d": 0.39, "Co 3d": 0.14}}, "ground_state": {"method": "r²SCAN", "program": "our DFT code", "energy_above_hull_meV_per_atom": 0, "magnetic_order": "ferromagnetic"}, "notes_on_the_results": {"notes": ["Within 1.5 eV of the Fermi level the density of states, per eV and atom and averaged over about 0.1 eV, is highest (2.12) at the lower end of that range. Within 1.5 eV of the Fermi level it is lowest (0.26) at +0.40 eV."]}, "run_times": {"this_property": ["Our DFT code, r²SCAN single point with density of states (5 atoms, 13×13×13 k-mesh, 24×24×24 k-mesh for the density of states, spin-polarised): 32 s on 16 vCPUs (AMD EPYC)."]}}